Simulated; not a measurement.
{"formula": "Cs2TlYBr6", "space_group": "P2_1/c", "property": "refractive index and optical absorption", "method": {"name": "r²SCAN+rVV10 by independent particles, moved to HSE06's gap, without excitons, local fields, phonons or spin–orbit coupling", "program": "dft", "known_error": "In our tests on 54 crystals with direct gaps over 1.2 eV, it missed the refractive index measured below the gap by 3% on average, while Abbe numbers were about a quarter too high, and absorption near the edge was often only half the measured."}, "notes": ["If p, d or f levels of Tl form a band edge, spin–orbit coupling mixes them, which can brighten a weak or forbidden transition, though not one that parity forbids.", "The onsets share the error of HSE06's gap. In our tests on ten halides of Tl or Pb, HSE06 without spin–orbit coupling missed the measured gap by 0.3 eV on average, either way.", "In our tests on five halides of Tl or Pb, HSE06's gap with the coupling was 0.4 to 1.0 eV narrower than the measured one.", "Coordinates of k are in the reciprocal axes of the conventional cell.", "The remaining notes are on the crystal's structure and ground state.", "The gap of a halide in r²SCAN+rVV10 is typically 25 to 35% too narrow, by our tests.", "With spin–orbit coupling a gap in r²SCAN+rVV10 is usually too narrow, so it needn't be nearer the real one than the gap without."], "caution": "Some of these results are doubtful; see the notes after them.", "structure": {"cell": {"a": 7.804, "b": 8.564, "c": 13.978, "beta": 122.96}, "sites": [["Cs", "4e", 0.2208, 0.0769, 0.7533], ["Tl", "2a", 0, 0, 0], ["Y", "2d", 0.5, 0, 0.5], ["Br", "4e", 0.1647, 0.17, 0.4648], ["Br", "4e", 0.2945, 0.7174, 0.4635], ["Br", "4e", 0.3426, 0.0121, 0.2672]], "relaxed_in": "r²SCAN+rVV10", "starting_structure": "a calculated one from the Alexandria database"}, "values": {"refractive_index_at_long_wavelengths": 1.82, "electronic_permittivity": 3.32, "refractive_index_at_589_nm": 1.87, "refractive_index_at_589_nm_by_polarisation": {"at 11° from a": 1.86, "at 44° from c": 1.87, "along b": 1.88}, "birefringence_at_long_wavelengths": 0.018, "birefringence_at_589_nm": 0.02, "abbe_number": 24, "onset_of_direct_absorption_at_1_per_μm_eV": 4.68, "onset_above_band_gap_eV": 0.12, "onset_of_direct_absorption_at_10_per_μm_eV": 4.83, "direct_absorption_at_589_nm_per_μm": 0, "efficiency_of_an_ideal_solar_cell_0.5_μm_thick_by_direct_absorption_percent": 0.0}, "ground_state": {"method": "r²SCAN+rVV10", "program": "dft", "energy_above_hull_meV_per_atom": 22, "magnetic_order": "none"}, "notes_on_the_results": {"notes": ["Every transition is moved up by 0.56 eV, which makes the least direct gap 4.64 eV, as in HSE06. The band gap in HSE06 is 4.56 eV, and without phonons nothing is absorbed between the two.", "The transition across r²SCAN+rVV10's least direct gap, at the zone-boundary point k = (0.5, 0, 0), is weak: its Kane energy 2|p|²/m is 0.88 eV, as a mean over polarisations. That is summed over the 2 transitions within about 0.03 eV of the lowest. The first transition at that point whose mean Kane energy is 1 eV or more lies 0.07 eV higher.", "The polarisations' onsets lie close together: their spread, from where one reaches 1 per μm to where all do, is 0.04 eV.", "Up to 12 eV, the mean ε₂, smoothed by 0.1 eV, has peaks of 1.6 at 5.1 eV, 5.4 at 6.0 eV and 3.4 at 9.2 eV.", "Spin–orbit coupling, which is left out, narrows the least direct gap by 0.34 eV, and may move the onsets by as much."]}, "run_times": {"this_property": ["HSE06 single point with band energies (20 atoms, 8 k-points, bands at 6 k-points): 32 s on 32 vCPUs (Intel Xeon).", "r²SCAN+rVV10 single point with independent-particle optics (20 atoms, 24 k-points, 12-point k-mesh for the optics, 225 bands, k·p interpolation between the k-points): 86 s on 16 vCPUs (Intel Xeon).", "r²SCAN+rVV10 single point with independent-particle optics (20 atoms, 24 k-points, 1 k-point for the optics, 70 empty bands): 32 s on 16 vCPUs (Intel Xeon).", "Together these used 49 vCPU-minutes."]}}